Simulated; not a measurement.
{"formula": "BiNiPtO6", "space_group": "P4_2nm", "property": "band gap and magnetic moments under pressure", "method": {"name": "r²SCAN+U (U = 2.4 eV on Ni), from cells of slightly less and more volume with the shape and atoms relaxed, at 0 K", "program": "dft", "known_error": "In our tests of r²SCAN on nine mostly stiff crystals without moments, the gap's dE/d ln V was on average 1.0 eV from the measured one and its dE/dP 7 meV per GPa, though a soft crystal's error per GPa can be many times that, and those tests say nothing of a magnet's slopes."}, "notes": ["The slopes leave out spin–orbit coupling, which can change them.", "The remaining notes are on the crystal's structure and ground state.", "In our tests on oxides of divalent Mn or Ni, the gap in r²SCAN with a U was mostly too narrow, by up to 1.8 eV.", "r²SCAN+U can choose the wrong magnetic order, or give one to a crystal that really has none."], "caution": "Some of these results are doubtful; see the notes after them.", "structure": {"cell": {"a": 4.673, "c": 9.587}, "sites": [["Bi", "2a", 0, 0, 0], ["Ni", "2a", 0, 0, 0.3327], ["Pt", "2a", 0, 0, 0.6681], ["O", "4c", 0.182, 0.182, 0.5031], ["O", "4c", 0.195, 0.195, 0.8241], ["O", "4c", 0.2052, 0.2052, 0.1737]], "relaxed_in": "r²SCAN+U (U = 2.4 eV on Ni)", "starting_structure": "a calculated one from the Alexandria database"}, "values": {"gap_slope_with_pressure_meV_per_GPa": -1.1, "gap_slope_with_log_volume_eV": 0.2, "least_direct_gap_slope_with_log_volume_eV": 0.19, "log_moment_slope_with_log_volume": 0.13, "hydrostatic_bulk_modulus_GPa": 179}, "ground_state": {"method": "r²SCAN+U", "program": "dft", "energy_above_hull_meV_per_atom": 62, "band_gap_eV": 0.06, "band_gap_with_spin_orbit_eV": 0.06, "magnetic_order": "antiferromagnetic"}, "notes_on_the_results": {"notes": ["With 1% less and more volume (steps of 0.01 in ln V), and the shape and atoms relaxed, in the same magnetic order, the pressure changes by +1.84 and −1.75 GPa, which is a bulk modulus of 179 GPa. Each 1% of volume changes a by 0.40% and c by 0.20%.", "The r²SCAN+U gap changes by −2 meV when squeezed and by +2 meV when stretched, so dE/d ln V is 0.20 eV and dE/dP is −1.1 meV per GPa.", "The least direct gap changes by −2 meV when squeezed and by +2 meV when stretched, so its dE/d ln V is 0.19 eV and its dE/dP is −1.1 meV per GPa.", "The integral of the spin density's size, which is 0.31 μB per atom, changes by −0.13% when squeezed and by +0.12% when stretched, so d ln m/d ln V is 0.13.", "A slope of under 1 eV in the volume is within the method's error, so even its sign is unsure.", "The remaining notes are on the crystal's structure and ground state.", "The ground state's band edges weren't searched for again with spin–orbit coupling, so its gap with that may be too wide."]}, "run_times": {"this_property": ["r²SCAN+U relaxation in a fixed cell, 5 runs (36 atoms, 243 k-points, spin-polarised): from 76 s (1 step) to 3.8 min (5 steps) on 16 vCPUs (Intel Xeon), summing to 11 min.", "r²SCAN+U single point with band energies, 3 runs (36 atoms, 243 k-points, bands at 64 k-points, spin-polarised): 2.1 to 2.7 min each on 16 vCPUs (Intel Xeon), summing to 7.5 min.", "Together these used 5.0 vCPU-hours."]}}